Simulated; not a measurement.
{"formula": "SrCaF4", "space_group": "R-3m", "property": "point defect", "of": {"defect": "interstitial H"}, "method": {"name": "r²SCAN supercell at one k-point, searched from several starting structures in PBEsol, relaxed in VASP, given its energies by single points in our DFT code, corrected for its size, and set against HSE06's band edges", "program": "VASP 6.6.1 for the supercells' structures, with our DFT code for their energies, our DFT code for the band edges and the permittivity, and pydefect 0.10.1 for the correction", "known_error": "Hydrogen's levels were 0.07 eV from measured ones on average in eight semiconductors, though in wide gaps it came out deep where a shallow state is also seen; formation energies were 0.5 eV off for Schottky and Frenkel pairs, nearly all in halides, and a like calculation of neutral oxygen vacancies was 0.8 eV off. All those tests but the oxygen vacancies' had VASP's energies for the supercells, and not our DFT code's. The cells weren't relaxed again in our DFT code, which would usually change the energies only slightly."}, "notes": ["Charges from +1 to −1 were calculated, in a supercell of 66 atoms whose images lie 10.5 Å apart. There, at one mean-value k-point, away from Γ, VASP relaxed eleven defect structures with PBEsol, and then, with r²SCAN, the best at each charge that the defect held. A relaxation stops, often at its first step in the second functional, once it is predicted to gain under 4 meV more in the first or 8 meV in the second, and that gain is counted. One that runs out of steps may have up to 50 meV left. The size correction (after Kumagai and Oba) uses a static permittivity of 6.8 to 7.6 by axis.", "Only its likeliest places were calculated, so a lower one may have been missed. Only the nearest neighbours are listed, so longer bonds may be left out. HSE06 often makes so wide a gap too narrow, by a few tenths of an eV or, in the widest, by over 2 eV, so levels may lie further from one edge or both than is given, and one just inside the true gap may be missed. The edges' error also passes into the formation energies of charged states, and of those with a shallow or localised carrier.", "The remaining notes are on the crystal's structure and ground state.", "The gap of a halide in r²SCAN is typically 25 to 35% too narrow, by our tests."], "caution": "Some of these results are doubtful; see the notes after them.", "values": {"host_band_gap_eV": 9.04, "stable_charges": [1, -1], "transition_levels": [{"charges": "+1/-1", "above_valence_band_eV": 5.91, "below_conduction_band_eV": 3.12}], "formation_energy_with_fermi_level_at_valence_band_top_eV": {"+1": -3.3, "0": 3.12, "-1": 8.53}, "formation_energy_with_fermi_level_in_mid_gap_eV": 1.22, "growth_for_these_energies": {"favours_the_defect": "most", "chemical_potentials_from_elements_at_0_K_eV": {"H": -0.71}, "in_equilibrium_with": ["H₂ gas at 1000 K and 1 bar"]}}, "structure": {"cell": {"a": 3.979, "c": 19.408}, "sites": [["Sr", "3a", 0, 0, 0], ["Ca", "3b", 0, 0, 0.5], ["F", "6c", 0, 0, 0.1292], ["F", "6c", 0, 0, 0.3794]], "relaxed_in": "r²SCAN", "starting_structure": "a calculated one from the Alexandria database"}, "ground_state": {"method": "r²SCAN", "program": "our DFT code", "energy_above_hull_meV_per_atom": 15, "magnetic_order": "none"}, "notes_on_the_results": {"notes": ["Aligned by the mean electrostatic potential, HSE06's valence-band top lies 1.04 eV below r²SCAN's, and its conduction-band bottom 0.37 eV above r²SCAN's, whose gap is 7.62 eV with the supercell's settings. Unless it is said below, a deep level stays put while those edges move, so its depth changes by that edge's shift.", "The formation energies and levels are from single points in our DFT code with r²SCAN, at the same k-point, on the structures that VASP relaxed: the perfect cell's and the defect's at charges of +1, 0 and −1. The elements' energies are our DFT code's too, as the chemical potentials are. The structures, the spins and the orbitals that decide which states count are VASP's. So are r²SCAN's own gap and band edges above.", "The level (+1/−1) takes more than one electron at once (negative U), and there the charge 0 lies 0.51 eV higher.", "At a charge of +1, it has 2 F at 1.11 to 1.15 Å. At a charge of −1, it has 8 F at 2.54 to 2.64 Å, 3 Sr at 2.58 Å and 3 Ca at 2.77 Å.", "H₂ is taken as no richer than at 1000 K and 1 bar, and all else is at 0 K. Steam and hydrogen's other gaseous compounds are counted only as solids at 0 K, so in a crystal that hydrogen reduces easily the true formation energy is higher. With the Fermi level less than 3.30 eV above the valence-band top, or less than 0.51 eV below the conduction-band bottom, its energy is below zero, so it would form until it had pushed the Fermi level back.", "Another form of this crystal is 1 meV per atom lower, so this one may be unstable to a distortion that this supercell can't hold."]}, "run_times": {"this_property": ["Our DFT code, r²SCAN single point (6 atoms, 108 k-points): 5 s on 4 vCPUs (Intel Xeon).", "Our DFT code, HSE06 single point with band energies (6 atoms, 64 k-points, bands at 1 k-point): 9 s on 16 vCPUs (AMD EPYC).", "Our DFT code, r²SCAN single point with band energies (6 atoms, 256 k-points, bands at 4 k-points): 8 s on 4 vCPUs (Intel Xeon).", "Our DFT code, r²SCAN DFPT Γ-point phonons, permittivity and Born charges with their ground state (6 atoms, 108 k-points, further k-points of its own for the field's response): 30 s on 4 vCPUs (Intel Xeon).", "pydefect, finite-size charge corrections, 12 runs: 2 to 3 s each on 4 vCPUs (AMD EPYC), summing to 34 s.", "Our DFT code, r²SCAN single point, 4 runs (1 k-point): from 10 s (66 atoms) to 43 s (67 atoms, spin-polarised) on 4 vCPUs (Intel Xeon), summing to 1.7 min.", "Its runs, timed or not, include those on the perfect crystal, and any on an element, but not those behind its hull of competing phases."]}}